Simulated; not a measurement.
{"formula": "Ca2PtSi2", "space_group": "P4/mbm", "property": "relaxed structure and formation energy", "method": {"name": "r²SCAN", "program": "dft", "known_error": "On alloys and other crystals with few anions or none in our tests, it missed measured formation enthalpies by 0.05 eV per atom and volumes by 1.5% on average. Its competing phases and elements may have used any of our builds. Put on one zero, their energies agreed within 0.13 meV per atom in nine of ten, but about one magnetic run in fifty ended in another state."}, "notes": ["A learned potential took the relaxation's first steps, and DFT finished it. No distortion of lower symmetry was looked for, except any that an order of spins or orbitals brings, so the crystal may be unstable against one.", "The values with spin–orbit coupling rest on a further run, with no atom moved. All the others leave it out.", "The hull is built from a list of measured and predicted phases of these elements, in the same method. Most of those were relaxed by a learned potential and then loosely by DFT, which in a few left the potential's cell as it was.", "In our tests the cohesive energies of 22 transition metals missed by 0.4 eV per atom on average, and a compound carries its elements' errors in proportion.", "The states at the Fermi level are averaged over about 0.1 eV.", "The formation energy is relative to fcc Ca, fcc Pt and diamond Si."], "values": {"formation_energy_eV_per_atom": -0.806, "energy_above_hull_meV_per_atom": 81, "cohesive_energy_eV_per_atom": 4.64, "band_gap_eV": 0.0, "states_at_fermi_level_per_eV_per_atom": 0.35, "unenhanced_sommerfeld_coefficient_mJ_per_K2_per_mol_of_atoms": 0.83, "density_g_per_cm3": 5.56, "volume_Å3_per_atom": 19.78, "magnetic_order": "none", "formation_energy_with_spin_orbit_eV_per_atom": -0.797, "band_gap_with_spin_orbit_eV": 0.0, "states_at_fermi_level_with_spin_orbit_per_eV_per_atom": 0.37, "dimensions_of_bonding": 3, "is_polar": false, "nearest_neighbours_Å": {"Si–Si": 2.46, "Pt–Si": 2.54, "Ca–Si": 2.94}, "neighbours": {"Ca": "6 Si (2 at 2.94 and 4 at 3.08 Å), 5 Ca (1 at 3.18 and 4 at 3.40 Å) and 4 Pt at 3.35 Å", "Pt": "4 Si at 2.54 Å and 8 Ca at 3.35 Å", "Si": "1 Si at 2.46 Å, 2 Pt at 2.54 Å and 6 Ca (2 at 2.94 and 4 at 3.08 Å)"}, "lowest_mixture_of_other_formulas": [{"formula": "CaPtSi", "space_group": "P2_13", "share_of_atoms": 0.6, "formation_energy_eV_per_atom": -1.071, "structure_is_from": "the Materials Project"}, {"formula": "CaSi", "space_group": "Cmcm", "share_of_atoms": 0.4, "formation_energy_eV_per_atom": -0.609, "structure_is_from": "the Materials Project"}], "energy_above_that_mixture_meV_per_atom": 81}, "structure": {"cell": {"a": 6.508, "c": 4.671}, "sites": [["Ca", "4g", 0.173, 0.673, 0], ["Pt", "2b", 0, 0, 0.5], ["Si", "4h", 0.3662, 0.8662, 0.5]], "relaxed_in": "r²SCAN", "before_relaxation": {"source": "a calculated one from the Alexandria database", "space_group": "P4/mbm", "cell": {"a": 6.539, "c": 4.68}, "sites": [["Ca", "4g", 0.173, 0.673, 0], ["Pt", "2b", 0, 0, 0.5], ["Si", "4h", 0.3663, 0.8663, 0.5]]}}, "notes_on_the_results": {"notes": ["Another structure of this formula, one from OQMD in space group C2/m, lies 47 meV per atom below the crystal. That structure has a formation energy of −0.853 eV per atom and 20.7 Å³ per atom, and is listed with 10 atoms in its primitive cell. On its own mesh of k-points, that structure's gap is zero in r²SCAN.", "No moments survive from a start with parallel spins."]}, "run_times": {"relaxation_and_ground_state": ["The learned potential PET-MAD, first guess at the structure, which DFT may not use (10 atoms): 12 s on 4 vCPUs (AMD EPYC).", "r²SCAN single point, 4 runs (10 atoms): from 8 s (160 k-points, light settings) to 26 s (432 k-points) on 4 vCPUs (Intel Xeon), summing to 68 s.", "r²SCAN relaxation (10 atoms, 180 k-points, 5 steps): 23 s on 4 vCPUs (Intel Xeon).", "r²SCAN single point with band energies (10 atoms, 216 k-points, bands at 128 k-points): 14 s on 16 vCPUs (Intel Xeon).", "r²SCAN single point with density of states (10 atoms, 108 k-points, 864-point k-mesh for the density of states): 13 s on 4 vCPUs (Intel Xeon).", "r²SCAN+SOC single point with density of states (10 atoms, 108 k-points, 864-point k-mesh for the density of states): 29 s on 16 vCPUs (Intel Xeon).", "Together these used 19 vCPU-minutes."]}}